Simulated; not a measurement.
{"formula": "RbNaMgTe2", "space_group": "I-4m2", "property": "relaxed structure and formation energy", "method": {"name": "r²SCAN+rVV10", "program": "dft"}, "notes": ["A learned potential took the relaxation's first steps, and DFT finished it. No distortion of lower symmetry was looked for, except any that an order of spins or orbitals brings, so the crystal may be unstable against one.", "The values with spin–orbit coupling rest on a further run, with no atom moved. All the others leave it out.", "The hull is built from a list of measured and predicted phases of these elements, in the same method. Most of those were relaxed by a learned potential and then loosely by DFT, which in a few left the potential's cell as it was.", "The formation energy is relative to bcc Rb, bcc Na, hcp Mg and trigonal Te.", "Our list of phases has no other structure of this formula, so none was compared.", "The gap in r²SCAN+rVV10 is typically 20 to 30% too narrow, by our tests.", "With spin–orbit coupling a gap in r²SCAN+rVV10 is usually too narrow, so it needn't be nearer the real one than the gap without."], "values": {"formation_energy_eV_per_atom": -1.129, "energy_above_hull_meV_per_atom": 44, "cohesive_energy_eV_per_atom": 2.89, "band_gap_eV": 2.4, "gap_is_direct": false, "least_direct_gap_eV": 2.53, "density_g_per_cm3": 3.76, "volume_Å3_per_atom": 34.24, "magnetic_order": "none", "formation_energy_with_spin_orbit_eV_per_atom": -1.123, "band_gap_with_spin_orbit_eV": 2.28, "least_direct_gap_with_spin_orbit_eV": 2.34, "dimensions_of_bonding": 3, "is_polar": false, "nearest_neighbours_Å": {"Mg–Te": 2.91, "Na–Te": 2.91, "Rb–Te": 3.96}, "neighbours": {"Rb": "8 Te at 3.96 Å [RbTe₈ cube]", "Na": "4 Te at 2.91 Å [NaTe₄ tetrahedron]", "Mg": "4 Te at 2.91 Å [MgTe₄ tetrahedron]", "Te": "2 Na at 2.91 Å, 2 Mg at 2.91 Å and 4 Rb at 3.96 Å"}, "shortest_distances_of_other_pairs_Å": {"Na–Mg": 3.35}, "lowest_mixture_of_other_formulas": [{"formula": "Rb2Mg3Te4", "space_group": "Ibam", "share_of_atoms": 0.45, "formation_energy_eV_per_atom": -1.181, "structure_is_by_analogy": true}, {"formula": "Na2Te", "space_group": "Fm-3m", "share_of_atoms": 0.3, "formation_energy_eV_per_atom": -1.104, "structure_is_from": "the Materials Project"}, {"formula": "Rb2MgTe2", "space_group": "Ibam", "share_of_atoms": 0.25, "formation_energy_eV_per_atom": -1.245, "structure_is_from": "Alexandria"}], "energy_above_that_mixture_meV_per_atom": 44}, "structure": {"cell": {"a": 4.733, "c": 15.285}, "sites": [["Rb", "2a", 0, 0, 0], ["Na", "2c", 0, 0.5, 0.25], ["Mg", "2d", 0, 0.5, 0.75], ["Te", "4e", 0, 0, 0.3611]], "relaxed_in": "r²SCAN+rVV10", "before_relaxation": {"source": "a calculated one from the Alexandria database", "space_group": "I-4m2", "cell": {"a": 4.814, "c": 15.566}, "sites": [["Rb", "2a", 0, 0, 0], ["Na", "2c", 0, 0.5, 0.25], ["Mg", "2d", 0, 0.5, 0.75], ["Te", "4e", 0, 0, 0.3597]]}}, "notes_on_the_results": {"notes": ["Through its 4 Te, Na shares edges with 4 Mg, and corners with 4 Na (Na–Te–Na 109°). Through its 4 Te, Mg shares edges with 4 Na, and corners with 4 Mg (Mg–Te–Mg 109°). That count leaves out Rb.", "No moments survive from a start with parallel spins.", "The band gap is indirect, from a point near k = (0.17, 0.17, 0) to Γ. The least direct gap lies at Γ. Here k is in the reciprocal axes of the conventional cell."], "on_the_method": {"known_error": "On compounds with a large volume per atom in our tests, it missed measured formation enthalpies by 0.06 eV per atom and volumes by 1.7% on average. Its competing phases and elements may have used any of our builds. Put on one zero, their energies agreed within 0.13 meV per atom in nine of ten, but about one magnetic run in fifty ended in another state."}}, "run_times": {"relaxation_and_ground_state": ["The learned potential PET-MAD, first guess at the structure, which DFT may not use (5 atoms): 9 s on 4 vCPUs (Intel Xeon).", "r²SCAN+rVV10 single point, 3 runs (5 atoms): from 7 s (36 k-points) to 12 s (75 k-points, spin-polarised) on 4 vCPUs (Intel Xeon), summing to 30 s.", "r²SCAN+rVV10 relaxation (5 atoms, 75 k-points, 4 steps): 7 s on 4 vCPUs (Intel Xeon).", "r²SCAN+rVV10 single point with band energies, 2 runs (5 atoms, 75 k-points): 9 s (bands at 10 k-points) and 14 s (bands at 39 k-points) on 4 vCPUs (Intel Xeon).", "r²SCAN+rVV10+SOC single point with band energies (5 atoms, 36 k-points, bands at 8 k-points): 16 s on 4 vCPUs (Intel Xeon).", "r²SCAN+rVV10+SOC single point with band energies (5 atoms, 36 k-points, with a search for the band edges over many further k-points): 9 s on 16 vCPUs (Intel Xeon).", "Together these used 8.1 vCPU-minutes."]}}